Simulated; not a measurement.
{"formula": "MgTiIrAl", "space_group": "F-43m", "property": "electronic permittivity and Born charges", "method": {"name": "HSE06 perturbation theory, with the ions held, on the structure from r²SCAN", "program": "dft", "known_error": "In our tests of HSE06 on 19 crystals without moments, the electronic permittivity was typically 2% from the measured one, and at worst 35% too low."}, "notes": ["The indices and the reflectance, at normal incidence, hold well below the gap and above the vibrations, and the polarisability is by Clausius and Mossotti's relation.", "The structure's stability wasn't tested in HSE06.", "The values leave out spin–orbit coupling.", "The remaining notes are on the crystal's structure and ground state.", "In an intermetallic compound, boride, carbide or silicide of a transition metal, the gap in r²SCAN can be too wide as well as too narrow."], "caution": "Some of these results are doubtful; see the notes after them.", "structure": {"cell": {"a": 6.215}, "sites": [["Mg", "4a", 0, 0, 0], ["Ti", "4c", 0.25, 0.25, 0.25], ["Ir", "4b", 0.5, 0.5, 0.5], ["Al", "4d", 0.75, 0.75, 0.75]], "relaxed_in": "r²SCAN", "starting_structure": "a calculated one from the Open Quantum Materials Database"}, "values": {"electronic_permittivity": 17.3, "refractive_index": 4.16, "principal_refractive_indices": [4.161, 4.161, 4.161], "birefringence": 0.0, "reflectance_below_the_gap": 0.375, "electronic_polarisability_Å3_per_formula_unit": 12.1, "electronic_permittivity_tensor": [[17.3, 0, 0], [0, 17.3, 0], [0, 0, 17.3]], "born_charges_e": [{"site": "Mg", "mean": 2.16}, {"site": "Ti", "mean": 2.83}, {"site": "Ir", "mean": -6.76}, {"site": "Al", "mean": 1.76}]}, "ground_state": {"method": "r²SCAN", "program": "dft", "energy_above_hull_meV_per_atom": 7, "magnetic_order": "none"}, "notes_on_the_results": {"notes": ["Where the gap without exact exchange is narrow or closed, as it is here, HSE06's electronic permittivity can be far off."]}, "run_times": {"this_property": ["HSE06 single point (4 atoms, 5×5×5 k-mesh): 6 s on 16 vCPUs (AMD EPYC).", "HSE06 DFPT permittivity and Born charges with their ground state (4 atoms, 5×5×5 k-mesh, further k-points of its own for the field's response): 17 s on 16 vCPUs (AMD EPYC).", "Together these used 6.1 vCPU-minutes."]}}